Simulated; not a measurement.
{"formula": "SrLaMgTaO6", "space_group": "Pc", "property": "point defect", "of": {"defect": "Zr on La's site"}, "method": {"name": "HSE06 supercell at one k-point, with the atoms held where r²SCAN left them after a search in PBEsol, and corrected for its size", "program": "VASP 6.6.1, with our DFT code for the band gap and the permittivities, and pydefect 0.10.1 for the correction"}, "notes": ["Charges from +1 to −1 were calculated, in a supercell of 80 atoms whose images lie 11.3 Å apart. There, at one mean-value k-point, away from Γ, VASP relaxed twelve defect structures with PBEsol, and then, with r²SCAN, the best at each charge that the defect held. A relaxation stops, often at its first step in the second functional, once it is predicted to gain under 4 meV more in the first or 8 meV in the second, and that gain is counted. One that runs out of steps may have up to 50 meV left. The size correction (after Kumagai and Oba) uses a static permittivity of 23 to 25 by axis.", "Where Zr has a partly filled d or f shell, its levels are less sure, since its structures and spins come from semilocal functionals, and a hybrid too can misplace such a shell. Much of the conduction-band bottom lies on La, whose 4f levels r²SCAN misplaces, so the defect's levels are less sure than usual.", "Each charge's spin was chosen at a k-point that splits degenerate levels, and in PBEsol unless another came close there, so a higher one may be the true one. Only the nearest neighbours are listed, so longer bonds may be left out.", "In such a compound of Ta, HSE06's gap may be too wide as well as too narrow, and the levels' depths err with it.", "The remaining notes are on the crystal's structure and ground state.", "In a wide-gap oxide of Ti, V, Nb, Ta, Mo or W, the gap in r²SCAN is typically 0 to 15% below the measured edge of absorption, by our tests."], "values": {"host_band_gap_eV": 5.8, "stable_charges": [1, -1], "transition_levels": [{"charges": "+1/-1", "above_valence_band_eV": 4.94, "below_conduction_band_eV": 0.86}]}, "structure": {"cell": {"a": 5.629, "b": 5.666, "c": 9.751, "beta": 125.24}, "sites": [["Sr", "2a", 0, 0.2248, 0], ["La", "2a", 0.4856, 0.2854, 0.4982], ["Mg", "2a", 0.2448, 0.248, 0.7501], ["Ta", "2a", 0.7448, 0.247, 0.2497], ["O", "2a", 0.0004, 0.4804, 0.7882], ["O", "2a", 0.068, 0.0427, 0.2914], ["O", "2a", 0.4407, 0.4652, 0.2169], ["O", "2a", 0.5013, 0.0345, 0.7092], ["O", "2a", 0.5651, 0.2691, 0.0067], ["O", "2a", 0.9074, 0.2355, 0.4943]], "relaxed_in": "r²SCAN", "starting_structure": "a calculated one from the Materials Project"}, "ground_state": {"method": "r²SCAN", "program": "our DFT code", "energy_above_hull_meV_per_atom": 0, "magnetic_order": "none"}, "notes_on_the_results": {"notes": ["VASP then ran HSE06 on four of the defect's structures and on the perfect cell, with the atoms held. Those are the states that were stable in r²SCAN or might become so, with any other spin that lay lowest in PBEsol but that neither of the two could hold, and the hybrid hasn't tested any other charge. The valence-band top is the perfect cell's highest level, moved by r²SCAN's step from its k-point to the true top, and the gap of 5.8 eV is HSE06's by our DFT code. These values leave out spin–orbit coupling, which narrows the ground state's gap by 0.04 eV.", "As the Fermi level rises through the gap, the defect's charge goes from +1 to −1. (+1/−1) lies 4.94 eV above the valence-band top and 0.86 eV below the conduction-band bottom. It takes more than one electron at once (negative U), and there the charge 0 lies 0.13 eV higher.", "Counting from the valence-band top, the study from r²SCAN's energies, in the same gap, has (+1/0) at 4.74 eV; (0/−1) unsettled at 5.20 eV. That study's energy at a charge of 0 isn't plain r²SCAN's, whose self-interaction tends to spread a carrier. The trapped electron's energy is taken from its orbital, as calculated in the same structure without that carrier.", "At a charge of +1, it has 8 O at 2.13 to 3.03 Å, where La had 8 O at 2.41 to 2.86 Å. At a charge of −1, it has 5 O at 2.14 to 2.33 Å, where La had 8 O at 2.41 to 2.86 Å (of which 3 O are now 3.21 to 3.37 Å away), and lies 0.8 Å off the site.", "With self-interaction taken out, the study in r²SCAN traps an electron 1.06 eV from the conduction-band bottom, at a charge of 0. Methods can differ by half an eV or more on such a carrier, even on one structure."], "on_the_method": {"known_error": "Twenty donors' levels were 0.13 eV from measured ones on average, but the eight deeper than 0.1 eV were 0.3 off and the worst 1.2."}}, "run_times": {"this_property": ["Our DFT code, r²SCAN single point (20 atoms, 36 k-points): 13 s on 4 vCPUs (Intel Xeon).", "Our DFT code, HSE06 single point with band energies (20 atoms, 24 k-points, bands at 2 k-points): 91 s on 16 vCPUs (AMD EPYC).", "Our DFT code, r²SCAN single point with band energies (20 atoms, 80 k-points, bands at 4 k-points): 25 s on 4 vCPUs (Intel Xeon).", "Our DFT code, r²SCAN DFPT Γ-point phonons, permittivity and Born charges with their ground state (20 atoms, 36 k-points, further k-points of its own for the field's response): 65 s on 16 vCPUs (AMD EPYC).", "pydefect, finite-size charge corrections, 22 runs: 2 to 4 s each on 4 vCPUs, summing to 49 s.", "Its runs, timed or not, include those on the perfect crystal, and the semilocal search for the defect's structures."]}}